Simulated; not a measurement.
{"formula": "Ba3Ir(CN)3", "space_group": "P6_3/m", "property": "point defect", "of": {"defect": "Ba vacancy"}, "method": {"name": "HSE06 supercell at one k-point, with the atoms held where r²SCAN left them after a search in PBEsol, and corrected for its size", "program": "VASP 6.6.1, with our DFT code for the band gap and the permittivities, and pydefect 0.10.1 for the correction", "known_error": "This sort of defect wasn't checked systematically, but donors' levels deeper than 0.1 eV were 0.3 eV from measured ones on average, and anion vacancies' 0.5 eV."}, "notes": ["Charges from +2 to −2 were calculated, in a supercell of 60 atoms whose images lie 10.9 Å apart. There, at one mean-value k-point, away from Γ, VASP relaxed eight defect structures with PBEsol, and then, with r²SCAN, the best at each charge that the defect held. A relaxation stops, often at its first step in the second functional, once it is predicted to gain under 4 meV more in the first or 8 meV in the second, and that gain is counted. One that runs out of steps may have up to 50 meV left. The size correction (after Kumagai and Oba) uses a static permittivity of 11.6 to 14.3 by axis.", "VASP then ran HSE06 on one of the defect's structures and on the perfect cell, with the atoms held. Those are the states that were stable in r²SCAN or might become so, and the hybrid hasn't tested any other charge. The valence-band top is the perfect cell's highest level, moved by r²SCAN's step from its k-point to the true top, and the gap of 1.1 eV is HSE06's by our DFT code. These values leave out spin–orbit coupling, which hardly changes the ground state's gap."], "caution": "Some of these results are doubtful; see the notes after them.", "values": {"host_band_gap_eV": 1.14, "stable_charges": null, "transition_levels": [{"charges": "0/-1", "above_valence_band_eV": null, "below_conduction_band_eV": null}, {"charges": "-1/-2", "above_valence_band_eV": null, "below_conduction_band_eV": null}]}, "structure": {"cell": {"a": 9.267, "c": 5.793}, "sites": [["Ba", "6h", 0.3757, 0.0715, 0.25], ["Ir", "2c", "1/3", "2/3", 0.25], ["C", "6h", 0.1477, 0.6994, 0.25], ["N", "6h", 0.0303, 0.7262, 0.25]], "relaxed_in": "r²SCAN", "starting_structure": "a calculated one from the Materials Project"}, "ground_state": {"method": "r²SCAN", "program": "our DFT code", "energy_above_hull_meV_per_atom": 0, "magnetic_order": "none"}, "notes_on_the_results": {"notes": ["As the Fermi level rises through the gap, the defect's charge seems to go from 0 to −1, then −2. (0/−1) isn't settled: at a charge of 0, a further hole may well be held like the one before it, but this method can't show by how much. (−1/−2) isn't settled: at a charge of −1, its hole might trap itself in so polar a crystal, and no distortion that would trap it was calculated. It isn't known whether the defect can turn positive.", "Counting from the valence-band top, the study from r²SCAN's energies, in the same gap, has (0/−1) not settled; (−1/−2) not settled. Not all of that study's levels are settled.", "At a charge of −2, its 4 nearest N (at first 2.75 to 3.20 Å away) move about 0.15 Å outwards, and its 4 nearest C (at first 2.98 to 3.18 Å away) move about 0.05 Å outwards.", "The study in r²SCAN has these doubts, which the hybrid hasn't tested. Two or more of the vacancy's holes can bond the anions around it in many ways, and the search began from few of those. In our tests on cations' vacancies a wider one lowered some states by over 1 eV, and changed the stable charges of 25 of 38, mostly by adding a positive one low in the gap. So at the charges that hold that many holes the energy may be too high, and a stable charge or a level may be missing or wrong.", "The remaining notes are on the crystal's structure and ground state.", "At its size, the gap in r²SCAN is typically 20 to 40% too narrow, by our tests, and can be under half the real one."]}, "run_times": {"this_property": ["Our DFT code, r²SCAN single point (20 atoms, 36 k-points): 18 s on 4 vCPUs (AMD EPYC).", "Our DFT code, HSE06 single point with band energies (20 atoms, 45 k-points, bands at 2 k-points): 2.6 min on 16 vCPUs (AMD EPYC).", "Our DFT code, HSE06 single point (20 atoms, 45 k-points): 1.8 min on 16 vCPUs (AMD EPYC).", "Our DFT code, r²SCAN single point with band energies (20 atoms, 80 k-points, bands at 4 k-points): 19 s on 4 vCPUs (AMD EPYC).", "Our DFT code, r²SCAN DFPT Γ-point phonons, permittivity and Born charges with their ground state (20 atoms, 96 k-points, further k-points of its own for the field's response): 99 s on 16 vCPUs (AMD EPYC).", "pydefect, finite-size charge corrections, 8 runs: 2 to 3 s each on 4 vCPUs (AMD EPYC), summing to 20 s.", "Its runs, timed or not, include those on the perfect crystal, and the semilocal search for the defect's structures."]}}